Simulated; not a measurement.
{"property": "capture of carriers at a defect's level", "host": "α-quartz SiO₂", "formula": "SiO2", "space_group": "P3_221", "defect": "C on a site of Si next to Ga on a site of Si", "symbol": "C_Si–Ga_Si", "level": "(+1/0)", "series": ["Capture at the levels of C_Si–Ga_Si in α-quartz SiO₂", "Capture at the (+1/0) level of C_Si in α-quartz SiO₂, alone and with a neighbouring defect", "Capture at the (+1/0) level of Ga_Si in α-quartz SiO₂, alone and with a neighbouring defect"], "method": "Every value is calculated by DFT, and not measured, in our plane-wave PAW DFT code. Each is under its method's name: the screened hybrid HSE06; DD-r²SCAN, which is r²SCAN with a share of 1/ε∞ = 0.417 of unscreened exact exchange; the middle-range hybrid HISS; or plain r²SCAN, whose gap is too narrow. The cell has 144 sites, on r²SCAN's lattice, with one mean-value k-point and smooth cutoffs centred on 510 eV (HSE06 and HISS) and 540 eV (DD-r²SCAN and r²SCAN). Each charge's start came from a search of many sites, shapes and spins in r²SCAN and HSE06, on an earlier build. HSE06 relaxed those starts. To find two states that a downhill path joins, one charge's structure is then given the other charge and relaxed. Each method relaxed both states at those spins, and followed each along the line through the minima, with closed shells kept unpolarised. Lower electronic states were searched for at both minima's structures, and not at the other points. The points take a looser SCF tolerance than the default, which moved a test's energy by under 0.2 meV. Where the carrier leaves its orbital on the defect, the difference of the two curves is extended as a straight line. Levels have Kumagai and Oba's correction (Phys. Rev. B 89, 195205), and count from that method's own band edges. The ions beyond the cell are added, as a second vibration that a point charge displaces, to the relaxation energies, Huang–Rhys factors, light, barriers and cross-sections. Cross-sections follow Alkauskas, Yan and Van de Walle (Phys. Rev. B 90, 075202), on each method's anharmonic curves. All take HSE06's electron–phonon coupling with the bands within 26 meV of the edge, uncorrected for the cell's charge, and a point charge's Sommerfeld factor at HSE06's harmonic mean mass. That analysis is by our own code. There is no spin–orbit coupling, dispersion term, vibrational entropy or narrowing of the gap by vibrations.", "lab_check": {"result": "This kind missed most of the marks that were set before it was compared with measurements. Only its levels passed. The figures are HSE06's, mostly for Si, Ge and GaN, and no gate oxide or silicon nitride was checked.", "levels": "Passed in HSE06 and DD-r²SCAN, and missed in the other two. 55 of 57 were found, and missed by 0.13 eV on average (10% of the gap), and by up to 0.67. DD-r²SCAN's missed by 0.13, HISS's by 0.18 and r²SCAN's by 0.28. Differences within a host missed by 0.14 eV, which is 90% of their mean size, though those over 0.2 eV had the right sign in 93% of pairs. The only three in oxides (Ga₂O₃ and ZnO) were all about 0.4 eV too shallow (34 to 71% of their depth). HSE06's gaps of GaN and AlN are 8% too narrow, and the other hybrids' 5 to 16% too wide. Oxides' gaps may be further off.", "relaxation_energies": "Missed. 20 were too large by 0.17 eV on average (53% of the measured mean), as an offset and not a factor, and the other hybrids' were larger still. In GaN about 0.07 eV of that comes from how the measured ones are defined. Changes within a host were good to 28%, and those over 0.1 eV had the right sign in 96% of pairs. Ten phonon energies were 37% too low, largely as they leave out the ions beyond the cell.", "light": "Missed. All 16 energies were too low, by 0.45 eV on average (17%; DD-r²SCAN's missed by 12% and HISS's by 11%) and by up to 1.3 in ZnO, though changes over 0.2 eV within a host all had the right sign. Ten widths in GaN were within 11% on average, but their order was unreliable.", "cross_sections": "Missed badly. 30 of 44 got a value. The 16 that release under three times their relaxation energy were off by a median factor of 10, and by up to 10⁵. The other 14 were off by a median factor of about 6,000, and by up to 10¹⁰ or more, nearly all too low, as were all 7 at attractive centres.", "barriers": "Missed. The cross-sections' own had a value for only 11, which missed by 0.02 eV on average, or as much as their size. Of the 16 classical barriers on the curves, 8 were under 0.1 eV, and the rest were 0.12 to 2.3 eV. So a high barrier or a small cross-section here doesn't show that the real capture is slow."}, "known_error": "A random sample, of 69 levels of 25 defects, was repeated in HSE06 in a cell about twice as large, at one k-point. In gaps over 2 eV the levels moved by 0.3% of the gap on average, the relaxation energies by 1.5% of their mean and the barriers by 5% of theirs. In narrower gaps those were 1.3%, 7% and 27%, the last mostly in a few cases. Cross-sections typically moved under twofold, but at worst by over 10⁵ (in Ge). By the later, fuller set of those repeats, about one in nine distances between the minima, and one in seven Huang–Rhys factors, moved by 10% or more. Searching 26 crossings in all coordinates changed their barriers by about 20% of their mean, and lowered 5 by over 0.1 eV. In a small cell, VASP's HSE06 repeated 172 sums of the two relaxation energies to 0.3% of their mean in the wider gaps, and to 0.5% in the narrower. In one more it ended in another electronic state, and was 55% higher. A barrier that rests on an extended curve is rough. Searching 61 defects again, with three times the random moves, found a lower state at 7 of their 183 stable charges (4%).", "definitions": "Q is the mass-weighted distance along the straight line from the higher charge's minimum (x = 0) to the lower's (x = 1). A charge's relaxation energy is its energy at the other's structure above its own minimum. Its phonon energy is from the cell's curvature along Q about that minimum, and its Huang–Rhys factor counts the phonons in its relaxation. A barrier on the curves is the least classical energy at which the two states meet, with the carrier at its band's edge. Tunnelling or a crossing off the line can make a real activation energy far lower, and a repulsive centre's field adds to it. Marcus's is (released − λ)²/4λ, for the mean relaxation energy λ, where the two are within twofold. A capture is inverted if it releases more than the final charge's relaxation energy. Light's energies are vertical ones, between the level and that band's edge. They're given where they lie in the gap and both charges keep the carrier on the defect, and don't show that it glows. A width is at half height, for a Gaussian. It takes one vibration along the line for all those in the cell, and so is narrower than they would give wherever soft and stiff ones both take part. A cross-section is for direct capture by many phonons alone, into one final structure, and is the coefficient over √(3kT/m), with the density-of-states mass. It leaves out capture through excited or hydrogen-like states, other vibrations, Auger capture and light, so a real one can be far larger. The carrier is taken to be in its band, though many oxides trap holes by themselves. A host's atom between the sites, with an empty site beside it, has sometimes just swung aside by about 1 Å, with its bonds whole. A small v is a vacancy.", "notes_with_values_in_HSE06_unless_they_name_another_method": ["Some of these results are doubtful; see the notes after them."], "band_gap_eV": {"HSE06": 7.82, "DD-r²SCAN": 10.58, "HISS": 8.97, "r²SCAN": 6.61}, "level_above_valence_band_eV": {"HSE06": 0.47, "DD-r²SCAN": 2.2, "HISS": 1.07, "r²SCAN": -0.05}, "distance_between_the_minima_u½Å": {"HSE06": 2.61, "DD-r²SCAN": 2.75, "HISS": 2.71, "r²SCAN": 1.48}, "longest_move_of_an_atom_Å": {"HSE06": 0.23, "DD-r²SCAN": 0.25, "HISS": 0.25, "r²SCAN": 0.11}, "part_of_each_relaxation_energy_from_ions_beyond_the_cell_eV": 0.33, "states": [{"charge": 1, "net_spin_μB": 2, "structure_in_HSE06": "One Ga lies on a 4-fold site of Si, with 4 O at 1.75 to 1.94 Å. One C lies 0.77 Å from a 4-fold site of Si, with 3 O at 1.25 to 1.29 Å. Those two atoms are 2.99 Å apart.", "relaxation_is_a_rough_one_from_an_extended_curve_in": "HSE06 and r²SCAN", "relaxation_energy_eV": {"HSE06": 0.95, "DD-r²SCAN": 1.57, "HISS": 1.38, "r²SCAN": 0.49}, "phonon_energy_meV": {"HSE06": 31, "DD-r²SCAN": 35, "HISS": 35, "r²SCAN": 24}, "Huang_Rhys_factor": {"HSE06": 23.0, "DD-r²SCAN": 38.0, "HISS": 33.0, "r²SCAN": 9.5}}, {"charge": 0, "net_spin_μB": 1, "structure_in_HSE06": "One Ga lies on a 4-fold site of Si, with 4 O at 1.77 to 1.95 Å. One C lies 0.75 Å from a 4-fold site of Si, with 3 O at 1.23 to 1.30 Å. Those two atoms are 3.10 Å apart.", "relaxation_energy_eV": {"HSE06": 1.51, "DD-r²SCAN": 1.84, "HISS": 1.79, "r²SCAN": 0.58}, "phonon_energy_meV": {"HSE06": 41, "DD-r²SCAN": 45, "HISS": 45, "r²SCAN": 31}, "Huang_Rhys_factor": {"HSE06": 32.0, "DD-r²SCAN": 36.0, "HISS": 35.0, "r²SCAN": 11.0}}], "electron_capture": {"reaction": "C_Si–Ga_Si(+1) + e⁻ → C_Si–Ga_Si(0)", "centre": "attractive", "energy_released_eV": {"HSE06": 7.35, "DD-r²SCAN": 8.38, "HISS": 7.91, "r²SCAN": 6.65}, "barrier_rests_on_an_extended_curve_in": "HSE06, DD-r²SCAN, HISS and r²SCAN", "barrier_on_the_curves_eV": {"HSE06": "over 2.5", "DD-r²SCAN": "over 2.5", "HISS": "over 2.5", "r²SCAN": "over 2.5"}, "Marcus's_barrier_eV": {"HSE06": "over 2.5", "DD-r²SCAN": "over 2.5", "HISS": "over 2.5", "r²SCAN": "over 2.5"}, "emitted_light_eV": {"HSE06": 5.84, "DD-r²SCAN": 6.54, "HISS": 6.11, "r²SCAN": 6.07}, "its_width_at_0_K_eV": {"HSE06": 0.7, "DD-r²SCAN": 0.74, "HISS": 0.74, "r²SCAN": 0.53}, "absorbed_light_that_frees_the_carrier_eV": {"DD-r²SCAN": 9.95}, "doubts_on_the_cross_section": "In HSE06 the capture releases over three times its relaxation energy, where one vibration gives far too little, and other routes usually take over. An attractive centre often captures much faster through its hydrogen-like states.", "direct_multiphonon_cross_section_at_300_K_cm²": {"HSE06": "under 1e-24", "DD-r²SCAN": "under 1e-24", "HISS": "under 1e-24", "r²SCAN": "under 1e-24"}, "in_HSE06": {"coupling_eV_per_u½Å": 0.0067, "coupling_taken_at": "C_Si–Ga_Si(+1)", "Sommerfeld_factor_at_300_K": 25.0}}, "hole_capture": {"reaction": "C_Si–Ga_Si(0) + h⁺ → C_Si–Ga_Si(+1)", "centre": "neutral", "energy_released_eV": {"HSE06": 0.47, "DD-r²SCAN": 2.2, "HISS": 1.07, "r²SCAN": -0.05}, "barrier_rests_on_an_extended_curve_in": "HSE06, DD-r²SCAN, HISS and r²SCAN", "barrier_on_the_curves_eV": {"HSE06": 0.08, "DD-r²SCAN": 0.09, "HISS": 0.03}, "Marcus's_barrier_eV": {"HSE06": 0.12, "DD-r²SCAN": 0.04, "HISS": 0.04, "r²SCAN": 0.16}, "emitted_light_eV": {"DD-r²SCAN": 0.63}, "absorbed_light_that_frees_the_carrier_eV": {"HSE06": 1.98, "DD-r²SCAN": 4.04, "HISS": 2.86, "r²SCAN": 0.53}, "direct_multiphonon_cross_section_at_300_K_cm²": {"HSE06": 3.3e-15, "DD-r²SCAN": 4.7e-15, "HISS": 1e-14, "r²SCAN": 4.3e-17}, "its_range_among_the_hybrids_in_decades": 0.5, "in_HSE06": {"coupling_eV_per_u½Å": 0.031, "coupling_taken_at": "C_Si–Ga_Si(+1)", "Sommerfeld_factor_at_300_K": 1.0, "coefficient_at_300_K_cm³_per_s": 1.9e-08, "cross_section_cm²": {"150 K": 3.5e-15, "450 K": 3.5e-15}, "its_activation_energy_near_300_K_eV": 0.0}}, "agreement_between_methods": {"the_level_lies": {"in the gap's lower half": "HSE06, DD-r²SCAN and HISS", "outside the gap": "r²SCAN"}, "the_lower_barrier_on_the_curves_is": {"the hole's": "HSE06, DD-r²SCAN, HISS and r²SCAN"}, "the_electron's_capture_is": {"inverted": "HSE06, DD-r²SCAN, HISS and r²SCAN"}, "the_hole's_capture_is": {"not inverted": "HSE06, HISS and r²SCAN", "inverted": "DD-r²SCAN"}, "range_of_λ_among_the_hybrids_as_percent_of_its_mean": 31}, "atoms_in_HSE06": {"orbital_that_takes_the_carrier": "By Löwdin's projections at x = 0.5 and one k-point, which can make like atoms differ, it has 60% on O6 (mostly p), 12% on O5 (mostly p) and 10% on O8 (mostly p), and 5% on the half of the atoms that is furthest from the defect.", "bonds_and_near_distances_that_change_most_Å_from_+1_to_0": ["O6–Ga1 1.938 → 1.773", "Si1–O6 1.695 → 1.580", "O1–Ga1 1.866 → 1.951", "Si1–O9 1.587 → 1.622", "Si2–O8 1.636 → 1.601", "Si1–O7 1.586 → 1.621"], "columns": "atom | place at x = 0, in Å from the defect's middle | move to x = 1, in Å | moments at x = 0 and 1, in μB | Bader charges likewise", "nearest_atoms": ["Ga1 | 0.89 0.26 -1.17 | 0.23 0.01 -0.02 | 0.01 0.00 | 2.09 2.09", "C1 | -0.89 -0.26 1.17 | 0.02 -0.01 -0.05 | 0.00 0.00 | 2.49 2.48", "O1 | 0.10 -0.33 0.42 | -0.03 -0.01 -0.08 | 0.00 0.00 | -1.30 -1.30", "O2 | -1.60 -1.31 1.34 | 0.00 -0.01 -0.02 | 0.00 0.00 | -1.41 -1.43", "O3 | -1.20 0.81 1.84 | 0.03 -0.02 -0.01 | 0.01 0.01 | -1.41 -1.42", "O4 | 0.40 1.83 -1.76 | 0.00 -0.04 0.00 | 0.00 0.00 | -1.50 -1.52", "O5 | 1.13 -1.03 -2.35 | -0.09 0.00 -0.07 | 0.06 0.00 | -1.48 -1.52", "O6 | 2.67 0.54 -0.47 | 0.06 -0.01 -0.04 | 0.77 0.00 | -0.91 -1.53", "Si1 | 3.71 -0.14 0.68 | -0.05 0.07 -0.06 | 0.02 0.00 | 3.34 3.34", "O7 | 3.06 -1.48 1.24 | 0.02 0.01 -0.01 | 0.01 0.00 | -1.67 -1.68", "O8 | 3.73 1.02 1.77 | 0.04 -0.06 0.09 | 0.07 0.00 | -1.62 -1.68", "O9 | 5.05 -0.40 -0.11 | 0.07 0.05 0.11 | 0.03 0.00 | -1.65 -1.67", "Si2 | 4.65 2.21 2.42 | 0.00 -0.04 0.02 | 0.00 0.00 | 3.35 3.35"]}, "curves_in_HSE06": {"columns": "x | Q in u½Å | the cell's energy in eV above its own minimum, of C_Si–Ga_Si(+1) | of C_Si–Ga_Si(0). Brackets mark a point that the curve leaves out, as one charge's electrons are changing their state there or before it, and a dash one that wasn't obtained.", "points": ["-1.83 | -4.77 | 2.597 | –", "-1.34 | -3.49 | 1.397 | –", "-0.87 | -2.28 | 0.599 | (3.246)", "-0.44 | -1.14 | 0.150 | 2.266", "0.00 | 0.00 | 0.000 | 1.182", "0.25 | 0.65 | 0.047 | 0.689", "0.50 | 1.31 | 0.176 | 0.317", "0.75 | 1.96 | 0.354 | 0.082", "1.00 | 2.61 | (0.529) | 0.000", "1.33 | 3.47 | (0.798) | 0.155", "1.64 | 4.29 | – | 0.617", "1.95 | 5.09 | – | 1.418", "2.26 | 5.91 | – | 2.620"]}, "host_crystal": {"primitive_cell_Å": ["4.9192 0.0000 0.0000", "-2.4596 4.2602 0.0000", "0.0000 0.0000 5.4160"], "supercell_matrix": [[-2, 1, 0], [-2, -3, 0], [2, 1, 2]], "nearest_image_Å": 13, "means_over_directions_in_r²SCAN": {"optical_permittivity": 2.4, "static_permittivity": 4.5, "mean_longitudinal_optical_phonon_meV": 124}, "masses_of_one_band_and_valley_in_HSE06": {"electron": {"density_of_states": 0.49, "harmonic_mean": 0.49}, "hole": {"density_of_states": 4.2, "harmonic_mean": 3.0}}}, "notes_on_the_results": {"notes_with_values_in_HSE06_unless_they_name_another_method": ["The search for starts, in HSE06 or r²SCAN, met a state well under its own lowest C_Si–Ga_Si(+1), at this charge or another, in which the host had rearranged further or another defect had formed. That state wasn't taken as a start.", "In HISS the carrier changes its orbital on the defect between the minima. The curves keep to one orbital, so barriers beyond that change are less sure.", "In r²SCAN the level lies outside the gap, so one of the two charges would give up its carrier to a band.", "A level that involves a strongly relaxed state can depend on the cell. "]}, "run_times": ["HSE06 relaxation and search for lower electronic states in our DFT code, 3 runs (144 atoms): 28 to 50 s each on one H100.", "HSE06 in our DFT code: both charges' relaxations, the points of both curves, and the searches for lower electronic states (144 atoms): 213 s on one H100.", "HSE06 relaxation of the perfect supercell, and band edges in the primitive cell, in our DFT code (144 atoms): 15 s on one H200.", "HSE06 electron–phonon couplings with the band edges in our DFT code (144 atoms): 162 s on one H100.", "DD-r²SCAN in our DFT code: both charges' relaxations, the points of both curves, and the searches for lower electronic states (144 atoms): 319 s on one H100.", "DD-r²SCAN relaxation of the perfect supercell, and band edges in the primitive cell, in our DFT code (144 atoms): 14 s on one H200.", "HISS in our DFT code: both charges' relaxations, the points of both curves, and the searches for lower electronic states (144 atoms): 298 s on one H100.", "HISS relaxation of the perfect supercell, and band edges in the primitive cell, in our DFT code (144 atoms): 24 s on one H200.", "r²SCAN in our DFT code: both charges' relaxations, the points of both curves, and the searches for lower electronic states (144 atoms): 977 s on 32 vCPUs (AMD EPYC 9755).", "r²SCAN relaxation of the perfect supercell, and band edges in the primitive cell, in our DFT code (144 atoms): 10 s on 32 vCPUs (AMD EPYC)."]}